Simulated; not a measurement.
{"fragment": "H2O", "formula": "H2O", "covered_by": "hfac*, 3 in the cell, or 1.6 a nm²", "abbreviations": {"hfac": "hexafluoroacetylacetonate, C5HO2F6"}, "face": "Ir(211)", "about": "Part of a network of reactions for the thermal atomic layer deposition of Ir on itself. The slab was cut from the crystal at rev-vdW-DF2's lattice (a = 3.859 Å), and is 8.5 Å thick, with its lowest 50% of atoms held. It has (111) terraces three atoms wide, between (100) steps. In rev-vdW-DF2's tests of this slab with Cl, CO and an adatom, a finer k-mesh than the energies' moved an energy of adsorption by up to 0.008 eV (0.4%), a wider cell (where the site was the same) by 0.009 eV (0.5%), and more held layers by 0.02 eV (1.2%), where the percentages are of those energies' mean size.", "method": "Plane-wave PAW DFT in our DFT code. rev-vdW-DF2 made the structures and vibrations, from starts that learned potentials proposed, and r²SCAN+rVV10, optB88-vdW and RPBE are single points on those structures. optB88-vdW is close kin to rev-vdW-DF2, so their agreement shows little. RPBE has no dispersion, so it binds large fragments too weakly, to the slab and to each other. A star marks what is adsorbed. Energies are electronic, with no zero-point energy unless they say so. PET-MAD ran with D3 dispersion. The slab is Ir120, with its lowest 60 atoms held, in a cell of 1.82 nm² by 27.5 Å, with a dipole correction. Its k-mesh is 2×2 shifted for structures and 2×2 shifted for energies, which are extrapolated from a Gaussian smearing of 0.2 eV. Each energy had a search for lower electronic states. rev-vdW-DF2's also tested for a magnet, and the other methods have spin only where it found one. In a bond or a structure the slab's atoms are marked (s) and the layer's (l), and z is from the slab's highest atom under the layer alone. Atoms count as bonded within 1.22 times the sum of their covalent radii plus 0.1 Å, and hollows of different stacking aren't told apart. Wavenumbers are with the slab held still, so by the reduced mass the stretch of a bond to one of its atoms is too low, by up to about half where that atom is much the lighter. The layer is held still too, so the stretch of a heavy atom's bond to one of its light atoms can be several times too low. The layer's copies are spectators, and whatever the equation names is added to them. Every structure has that same count, which stay whole on the slab but are arranged anew, and its energy is taken against the layer alone, as its own search arranged it, which needn't be the lowest way. What is added can squeeze the spectators into the rest of a small cell, which can cost more than on a wide face at this coverage. Only a metal atom that is added, bare or in a complex, may bond to spectators, and not if one of its ligands is their like. Any other bond to one counts as another species, and so as another step. Whether such a layer would form, or last at a process's temperature, isn't tested here.", "the_layer_alone_in_rev-vdW-DF2": {"copies_by_their_bonds": {"C to 1 Ir (×2); O to 1 Ir (×2)": 2, "C to 1 Ir (×2); O to 1 Ir": 1}}, "known_errors": ["Against 9 binding energies of H, O and small molecules on Ru, Rh and Ir, derived from measurements, the mean absolute error was 0.33 eV (29% of the mean size) in rev-vdW-DF2, 0.49 (43%) in r²SCAN+rVV10, 0.33 (29%) in optB88-vdW and 0.29 (25%) in RPBE. In rev-vdW-DF2, all of them were too strong. RPBE's error is mostly that of NH₃ and two alkanes, which it binds too weakly or not at all. In rev-vdW-DF2, 7 differences between them of over 0.2 eV (0.61 on average) were 25% off, and 100% had the right sign. So rev-vdW-DF2 missed our pass mark (0.2 eV and 25%, with differences under 50% off and 85% right in sign). Trends between faces are barely tested. No measured case had a halogen, a precursor or a large ligand, or was on Mo or a compound.", "That check is of clean faces. Among spectators only two values were checked, water's binding among O on Ru and CO's barrier to burning among O on Rh (with 0.44 of a layer, against the measured 0.5), and the mean absolute error was 0.18 eV (20% of the mean size) in rev-vdW-DF2, 0.33 (37%) in r²SCAN+rVV10, 0.18 (21%) in optB88-vdW and 0.27 (30%) in RPBE. These are too few for a pass.", "A lower arrangement may exist. A fragment that is no step's reactant has seldom had such a start.", "Of 161 random states and tops on covered faces, a search twice as long from another seed found one lower by over 0.1 eV for 29 (18%), by 1.12 eV at most, and only a higher one for 25. It found one for 1 of the 2 that had none.", "In 14 random cases with no spin in the narrower cells, VASP's r²SCAN+rVV10 gave the saddles' heights over their two ends within 0.008 eV of this program's on average (1.0% of their mean size), and 0.04 eV at worst."], "search": "The learned potential PET-MAD relaxed 66 starts, and then 32 changes to the lowest. Another learned potential relaxed the lowest again. DFT relaxed 4 of the proposed structures.", "reaction": "H2O(g) → H2O*", "its_energy_eV": {"covered": {"rev-vdW-DF2": -1.14, "r²SCAN+rVV10": -1.32, "optB88-vdW": -1.03, "RPBE": -0.33, "range": "0.99 eV, 104% of their mean size (0.29 eV without RPBE)", "signs": "agree"}, "clean": {"rev-vdW-DF2": -0.72, "r²SCAN+rVV10": -0.9, "optB88-vdW": -0.71, "RPBE": -0.29}}, "rise_from_the_clean_face_eV": {"rev-vdW-DF2": -0.42, "r²SCAN+rVV10": -0.42, "optB88-vdW": -0.32, "RPBE": -0.04, "range": "0.38 eV, 127% of their mean size (0.10 eV without RPBE)", "signs": "agree"}, "in_rev-vdW-DF2": {"bonded": "O to 1 Ir", "bonded_on_the_clean_face": "O to 1 Ir", "bonds_to_the_slab_Å": {"O1–Ir(s)": [2.16]}, "own_bonds_Å": {"O1–H2": 1.03, "O1–H3": 0.98}, "bader_charge_e": 0.14, "bader_charges_e": {"O1": -1.08, "H2": 0.62, "H3": 0.6}, "work_function_eV": {"the_layer_alone": 5.92, "with_it": 5.89}, "wavenumbers_cm-1": "164 206 365 560 835 1019 1607 2631 3472", "to_the_nearest_spectators_Å": ["H2–O(l) 1.62", "H3–O(l) 1.98", "O1–F(l) 4.94"], "structure_Å": "O1 0.00 0.00 1.73; H2 0.99 0.14 1.48; H3 -0.05 -0.92 2.08; Ir(s) -1.19 0.27 -0.05; O(l) 2.55 0.36 1.14; O(l) -0.14 -2.88 1.82; F(l) -4.47 -2.09 2.03"}, "notes": ["Some of the clean face's values are from a cell of another width."], "run_times": ["a search for a fragment's layers with the learned potential PET-MAD (218 atoms): 7,757 s on 16 vCPUs (AMD EPYC).", "anneals by molecular dynamics, and relaxations with a learned potential, and not DFT (162 atoms): 133 s on one shared H100.", "relaxations with a learned potential, and not DFT, 2 runs (162 to 165 atoms): 2 to 3 s each on one shared H100.", "rev-vdW-DF2 relaxation of a slab in our DFT code, 8 runs (162 to 165 atoms): 438 to 1,495 s each on 16 vCPUs (AMD EPYC, Intel Xeon).", "rev-vdW-DF2 single point on a slab in our DFT code, with a search for lower electronic states, 4 runs (162 to 165 atoms): 148 to 1,587 s each on 16 vCPUs (AMD EPYC, Intel Xeon).", "a search for a fragment's poses with the learned potential PET-MAD (123 atoms): 286 s on 16 vCPUs (AMD EPYC).", "a search for a fragment's poses among spectators with the learned potential PET-MAD (165 atoms): 1,355 s on 16 vCPUs (Intel Xeon).", "r²SCAN+rVV10 single point on a slab in our DFT code, with a search for lower electronic states, 2 runs (162 to 165 atoms): 319 to 441 s each on 16 vCPUs (AMD EPYC).", "optB88-vdW single point on a slab in our DFT code, with a search for lower electronic states, 2 runs (162 to 165 atoms): 113 to 204 s each on 16 vCPUs (AMD EPYC).", "RPBE single point on a slab in our DFT code, with a search for lower electronic states, 2 runs (162 to 165 atoms): 128 to 130 s each on 16 vCPUs (AMD EPYC, Intel Xeon).", "rev-vdW-DF2 force constants of an adsorbate by finite differences in our DFT code (165 atoms): 2,182 s on 16 vCPUs (Intel Xeon)."]}